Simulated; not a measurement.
{"formula": "Ca2Al3Si4", "space_group": "Cmc2_1", "property": "surface energy and work function", "of": {"face": "(0 1 0)", "termination": "2 Si, with Al at 0.44 Å beneath it as cut"}, "method": {"name": "r²SCAN on a slab", "program": "dft", "known_error": "In our r²SCAN tests, work functions were 0.2 eV too low on average and up to 0.7 (37 faces of 16 crystals), and five elements' mean surface energies within 21% of measurement; compounds' are untested."}, "notes": ["The surface stress is rough: in our test on one face of a metal, it went from 0.8 to 1.9 N/m with the mesh and the thickness.", "The cut breaks 17.6 Al–Si (2.59 to 2.63 Å), 17.6 Ca–Si (3.14 Å) and 8.8 Ca–Al (3.17 to 3.21 Å) bonds per nm², for the two new faces together.", "The slab is bare and stoichiometric. A learned potential (PET-OMat) chose its cut and starting positions, from which r²SCAN relaxed it. A reconstruction may have been missed, and no other thickness was tried."], "values": {"surface_energy_J_per_m2": 0.76, "work_function_eV": 4.07, "tensile_surface_stress_averaged_over_directions_N_per_m": 0.3, "outer_atoms_move_out_from_slab_middle_A": {"Si": -0.2}}, "structure": {"cell": {"a": 5.743, "b": 14.795, "c": 7.904}, "sites": [["Ca", "4a", 0, 0.1386, 0], ["Ca", "4a", 0, 0.352, 0.1853], ["Al", "4a", 0, 0.0701, 0.592], ["Al", "4a", 0, 0.2556, 0.5592], ["Al", "4a", 0, 0.4462, 0.5367], ["Si", "8b", 0.2155, 0.3119, 0.8295], ["Si", "8b", 0.2327, 0.0244, 0.3105]], "relaxed_in": "r²SCAN", "starting_structure": "a measured one from the Crystallography Open Database", "slab": {"atoms": 36, "thickness_A": 14.8, "surface_cell": {"a": 5.74, "b": 7.9, "gamma": 90.0}}}, "ground_state": {"method": "r²SCAN", "program": "dft", "energy_above_hull_meV_per_atom": 194, "magnetic_order": "none"}, "notes_on_the_results": {"notes": ["Another cut of this face gives 0.81 J/m²."]}, "run_times": {"this_property": ["The learned potential PET-OMat, first guess at the structure, which DFT may not use (18 atoms): 10 s on 4 vCPUs (AMD EPYC).", "The learned potential PET-OMat, screening and relaxations of candidate slabs, 3 runs (at most 112 atoms): from 2.0 min (1 face) to 6.2 min (13 faces) on 16 vCPUs (AMD EPYC), summing to 11 min.", "r²SCAN relaxation in a fixed cell, 6 runs (cell with vacuum): from 26 s (36 atoms, 35 k-points, 7 steps) to 3.2 min (90 atoms, 12 k-points, 7 steps) on 16 vCPUs (AMD EPYC), summing to 9.8 min.", "r²SCAN single point, 10 runs: from 28 s (18 atoms, 900 k-points) to 2.6 min (90 atoms, 24 k-points, cell with vacuum) on 16 vCPUs (AMD EPYC), summing to 13 min.", "Together these used 9.0 vCPU-hours.", "These runs were for 6 cuts of its faces together."]}}